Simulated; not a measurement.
{"formula": "Na2ScCrS4", "space_group": "P2/m", "property": "altermagnetism and spin splitting", "method": {"name": "r²SCAN", "program": "dft", "known_error": "Its classing of a given order agreed with a second analysis for all 137 antiferromagnets in our tests, so it is as sure as the calculated order and structure."}, "notes": ["The remaining notes are on the crystal's structure and ground state.", "r²SCAN can choose the wrong magnetic order, or give one to a crystal that really has none."], "caution": "The crystal's structure or ground state is in some doubt; see the notes after the results.", "values": {"is_altermagnet": false, "largest_spin_moment_within_a_sphere_μB": 2.82}, "structure": {"cell": {"a": 6.326, "b": 3.67, "c": 6.879, "beta": 108.04}, "sites": [["Na", "1a", 0, 0, 0], ["Na", "1e", 0.5, 0.5, 0], ["Sc", "1f", 0, 0.5, 0.5], ["Cr", "1g", 0.5, 0, 0.5], ["S", "2m", 0.2498, 0, 0.7141], ["S", "2n", 0.2775, 0.5, 0.2941]], "relaxed_in": "r²SCAN", "starting_structure": "a calculated one from the Alexandria database"}, "ground_state": {"method": "r²SCAN", "program": "dft", "energy_above_hull_meV_per_atom": 24, "magnetic_order": "antiferromagnetic"}, "notes_on_the_results": {"notes": ["In the calculated order, spins are parallel out to 3.67 Å, and opposed in all of the Cr–Cr pairs at 6.33 Å and in all at 6.88 Å. The real crystal's pattern can be another.", "It isn't an altermagnet, since a translation takes one spin's atoms to the other's, which makes the two spins' bands the same at every k-point. None of the orders that were searched is one.", "The remaining notes are on the crystal's structure and ground state.", "Without a U, the gap in r²SCAN of a compound with moments on an open d shell can be several times too narrow."]}}